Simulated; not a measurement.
{"reaction": "GeMe3(NHtBu) → GeMe3 + NHtBu", "what": "Loss of NHtBu from (tert-butylamino)trimethylgermane as a radical, in the gas", "ligands": {"Me": "methyl", "NHtBu": "tert-butylamido"}, "about": "Each species is calculated as one uncharged molecule in vacuum, in its lowest form found, whatever its form in a real solid, liquid or vapour. Molecules are chosen to fill series, and some have never been made.", "series": ["Loss of NHtBu from MMe3(NHtBu) as a radical, in the gas", "Loss of X from GeMe3X as a radical, in the gas", "Loss of NHtBu from Ge(NHtBu)Z3 as a radical, in the gas"], "method": {"program": "The DFT code, in Gaussian basis sets, with all electrons and scalar relativity (X2C).", "structures": "Shapes, conformers and spins were searched with the learned potential OrbMol-v2. The lowest few of each spin were then relaxed in PBE0-D3(BJ), which also gave the harmonic vibrations. That used x2c-TZVPPall on C and H, and the energies' basis on other atoms.", "energies": "Single points on those structures, each with a search for lower electronic states, in x2c-TZVPPall (quadruple zeta from K on) with added diffuse functions, and with no counterpoise correction. Open shells are unrestricted, and so is a singlet where that lowers it. Each species has the spin that is lowest in ωB97M-V, which is the main method. ωB97M(2) is a double hybrid.", "CCSD(T)": "On restricted Hartree–Fock orbitals, in x2c-TZVPPall, plus MP2's change on going to x2c-QZVPPall with added diffuse functions. Hf to Hg instead have cc-pwCVTZ-PP and cc-pwCVQZ-PP, with core potentials. The valence is correlated, with any shells just under it, and the rest is frozen. It isn't extrapolated to a complete basis.", "thermal_terms": "An ideal gas at 1 bar, of rigid rotors with PBE0-D3(BJ)'s unscaled harmonic vibrations. The entropy of modes under about 100 cm⁻¹ is damped by Grimme's formula. Only one conformer counts, so entropies and free energies of floppy molecules are rough. All the methods share these terms, and the spin–orbit shift.", "charges_and_bond_orders": "Intrinsic charges and spin populations come from the DFT code's own form of intrinsic atomic orbitals, and bond orders are Wiberg–Mayer indices in similar orbitals.", "spin_orbit_coupling": "Only degenerate radicals' first-order lowering is counted, from their PBE0 orbitals, or for a free atom from the DFT code's built-in PBE atom."}, "check_against_measurements": "This reaction counts as unchecked, as the check had too few cases like it. On 36 measured main-group bond enthalpies (nearly all to H, halogens or alkyls, and none of them to Ga or In), ωB97M-V is off by a mean of 10 kJ/mol (3.1%), and passes the marks that were set beforehand.", "check_of_the_search": "Of 139 random reactions that were searched again, with 2.5 times the effort and other random starts, 0 of 263 species and 2 of 32 saddles came out over 4 kJ/mol lower. The largest fall in a barrier was 41 kJ/mol (13%). The reaction enthalpies moved by a mean of 0.1 kJ/mol (0.04%). That leaves out 1 whose repeat hadn't ended.", "products_less_reactants": {"enthalpy_at_298_K_kJ_per_mol": {"ωB97M-V": 343.3, "PBE0-D3(BJ)": 328.8, "r²SCAN-D4": 315.9, "ωB97M(2)": 352.0, "CCSD(T)": 350.3}, "agreement": "The 5 values agree on its sign. They span 36 kJ/mol, or 11% of ωB97M-V's.", "its_parts_kJ_per_mol": {"ωB97M-V electronic energy": 355.9, "spin–orbit shift": 0.0, "PBE0-D3(BJ) zero-point energy": -14.9, "heating to 298 K": 2.2}, "PBE0-D3(BJ)_entropy_at_298_K_J_per_mol_K": 193, "ωB97M-V_Gibbs_energy_at_1_bar_kJ_per_mol": {"298 K": 286, "500 K": 245, "700 K": 205}, "D3(BJ)_dispersion's_part_of_PBE0's_value_kJ_per_mol": 19.1}, "the_broken_bond_in_PBE0-D3(BJ)": {"ligand": "NHtBu", "distances_Å": {"Ge–N": 1.846}, "bond_order": 0.87, "relaxed_force_constant_N_per_m": 306, "ligand's_intrinsic_charge_e": -0.33, "ligand's_Bader_charge_e": -0.56, "electronic_energy_to_part_the_unrelaxed_fragments_kJ_per_mol": 346, "their_relaxation_afterwards_kJ_per_mol": {"the rest": -1, "the ligand": -5}}, "ceilings_on_the_rate": {"method": "A rough ceiling, as no path was searched: the equilibrium constant, times the rate at which the two products would rejoin if every collision of hard spheres 5 Å across did so, and at most kT/h. A barrier to rejoining, a change of spin or the need to line up makes the real rate lower, perhaps by powers of ten. It's the forward rate alone, in the high-pressure limit, so a small molecule at a reactor's pressure can be far slower, and a surface far faster. The rates aren't checked against measurements, and an error of 10 kJ/mol changes one 8-fold at 300 °C. The methods share their entropies, whose error can be tenfold too, and isn't in the spread.", "200 °C": {"log10_of_the_rate_per_s": {"ωB97M-V": -17.9, "PBE0-D3(BJ)": -16.3, "r²SCAN-D4": -14.9, "ωB97M(2)": -18.9, "CCSD(T)": -18.7}, "spread_across_methods_in_powers_of_ten": 4.0, "in_ωB97M-V": {"set_by": "the products' parting", "ΔH_kJ_per_mol": 342, "log10_of_the_prefactor_of_exp(−ΔH/RT)_per_s": 19.8}}, "300 °C": {"log10_of_the_rate_per_s": {"ωB97M-V": -11.3, "PBE0-D3(BJ)": -10.0, "r²SCAN-D4": -8.8, "ωB97M(2)": -12.1, "CCSD(T)": -11.9}, "spread_across_methods_in_powers_of_ten": 3.3, "in_ωB97M-V": {"set_by": "the products' parting", "ΔH_kJ_per_mol": 341, "log10_of_the_prefactor_of_exp(−ΔH/RT)_per_s": 19.8}}, "400 °C": {"log10_of_the_rate_per_s": {"ωB97M-V": -6.7, "PBE0-D3(BJ)": -5.6, "r²SCAN-D4": -4.6, "ωB97M(2)": -7.4, "CCSD(T)": -7.2}, "spread_across_methods_in_powers_of_ten": 2.8, "in_ωB97M-V": {"set_by": "the products' parting", "ΔH_kJ_per_mol": 340, "log10_of_the_prefactor_of_exp(−ΔH/RT)_per_s": 19.7}}}, "species": [{"species": "GeMe3(NHtBu)", "name": "(tert-butylamino)trimethylgermane", "formula": "C7H19GeN", "spin": "singlet", "starts_relaxed": {"by the learned potential": 32, "by DFT, until clearly higher": 3}, "in_PBE0-D3(BJ)": {"bonds_to_the_centre": [{"ligand": "Me", "count": 2, "distances_Å": {"Ge–C": 1.947}, "bond_order": 0.89, "relaxed_force_constant_N_per_m": 259, "ligand's_intrinsic_charge_e": -0.26}, {"ligand": "Me", "count": 1, "distances_Å": {"Ge–C": 1.957}, "bond_order": 0.86, "relaxed_force_constant_N_per_m": 247, "ligand's_intrinsic_charge_e": -0.27}, {"ligand": "NHtBu", "count": 1, "distances_Å": {"Ge–N": 1.846}, "bond_order": 0.87, "relaxed_force_constant_N_per_m": 306, "ligand's_intrinsic_charge_e": -0.33}], "angles_degrees": {"C–Ge–C": [109, 110], "C–Ge–N": [103, 110, 115]}, "centre's_charge_e": {"intrinsic": 1.11, "Bader": 1.76}, "dipole_moment_D": 0.57, "highest_filled_level_eV": -6.19, "orbital_gap_eV": 5.89, "zero_point_energy_kJ_per_mol": 651.9, "entropy_at_298_K_J_per_mol_K": 493, "strongest_harmonic_infrared_bands_[cm⁻¹,km/mol]": [[837, 144], [1254, 63], [1268, 106], [3038, 64], [3133, 86]], "atoms_Å": "Ge 0.000 0.000 0.000; C 1.861 -0.524 0.236; H 2.050 -1.465 -0.284; H 2.071 -0.660 1.297; H 2.539 0.231 -0.160; C -1.178 -1.438 0.577; H -2.224 -1.167 0.424; H -0.974 -2.346 0.008; H -1.022 -1.652 1.635; C -0.325 0.399 -1.888; H -1.364 0.687 -2.046; H -0.116 -0.489 -2.488; H 0.318 1.206 -2.241; C -0.235 3.479 2.336; C -0.089 2.792 0.980; C 1.352 2.929 0.507; C -1.023 3.469 -0.026; N -0.405 1.379 1.159; H 0.439 3.025 3.064; H -1.258 3.374 2.710; H -0.013 4.546 2.265; H 1.628 3.982 0.429; H 1.491 2.481 -0.480; H 2.034 2.442 1.206; H -0.934 3.006 -1.010; H -0.797 4.534 -0.129; H -2.062 3.376 0.298; H -1.336 1.271 1.537"}}, {"species": "GeMe3", "name": "trimethylgermanium", "formula": "C3H9Ge", "spin": "doublet", "⟨S²⟩_in_ωB97M-V": 0.751, "starts_relaxed": {"by the learned potential": 16, "by DFT, until clearly higher": 1}, "in_PBE0-D3(BJ)": {"bonds_to_the_centre": [{"ligand": "Me", "count": 3, "distances_Å": {"Ge–C": 1.962}, "bond_order": 0.94, "relaxed_force_constant_N_per_m": 238, "ligand's_intrinsic_charge_e": -0.24}], "angles_degrees": {"C–Ge–C": [110]}, "centre's_charge_e": {"intrinsic": 0.71, "Bader": 1.12}, "centre's_intrinsic_spin_population": 0.85, "dipole_moment_D": 0.63, "highest_filled_level_eV": -5.24, "orbital_gap_eV": 3.33, "zero_point_energy_kJ_per_mol": 285.1, "entropy_at_298_K_J_per_mol_K": 354, "strongest_harmonic_infrared_bands_[cm⁻¹,km/mol]": [[592, 64], [840, 120], [3043, 33], [3132, 24], [3158, 20]], "atoms_Å": "Ge 0.000 0.000 0.000; C 1.305 0.403 -1.408; H 0.815 0.469 -2.379; H 1.784 1.363 -1.193; H 2.074 -0.368 -1.454; C -1.364 1.409 0.058; H -0.885 2.368 0.274; H -2.096 1.201 0.838; H -1.881 1.484 -0.898; C 0.912 -0.106 1.733; H 1.391 0.853 1.950; H 1.676 -0.882 1.718; H 0.201 -0.328 2.529"}}, {"species": "NHtBu", "name": "tert-butylaminyl radical", "formula": "C4H10N", "smiles": "CC(C)(C)[NH]", "spin": "doublet", "⟨S²⟩_in_ωB97M-V": 0.754}], "run_times": ["search over shapes, conformers and spins, with the learned potential OrbMol-v2, 3 runs (13 to 28 atoms): 43 to 292 s each on 4 vCPUs (AMD EPYC).", "PBE0-D3(BJ) relaxations and vibrations, in the DFT code (28 atoms): 282 s on 16 vCPUs (AMD EPYC).", "single points in four functionals, with PBE0's charges and bond orders, in the DFT code (28 atoms): 127 s on 16 vCPUs (AMD EPYC).", "PBE0-D3(BJ) relaxations and vibrations, in the DFT code, 2 runs (13 to 15 atoms): 48 to 67 s each on 4 vCPUs (AMD EPYC).", "single points in four functionals, with PBE0's charges and bond orders, in the DFT code, 2 runs (13 to 15 atoms): 63 to 65 s each on 4 vCPUs (AMD EPYC).", "CCSD(T) in a triple-zeta basis, and MP2 in a quadruple-zeta one, in the DFT code (28 atoms): 28 s on one H200.", "CCSD(T) in a triple-zeta basis, and MP2 in a quadruple-zeta one, in the DFT code, 2 runs (13 to 15 atoms): 96 to 133 s each on 16 vCPUs (AMD EPYC).", "PBE0-D3(BJ) single points of the two unrelaxed fragments, in the DFT code (13 atoms): 13 s on 8 vCPUs (AMD EPYC)."]}